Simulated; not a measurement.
{"subject": "A step of wet etching: the Si–O bond of Si(OSiH₃)(OH)₂–OSiH₃, attacked in water by H₃PO₄, with 4 further water molecules", "context": "The cluster is a free molecule that stands for one site of SiO₂, with no lattice to hold it. The etchant is met in hot phosphoric acid. Clusters and etchants are crossed systematically, so this needn't be a workable etch, and one step's rate isn't a film's etch rate.", "cluster_smiles": "O[Si:1](O)(O[SiH3])[O:2][SiH3]", "etchant_smiles": "[OH:3]P(O)(O)=O", "numbered_atoms": "1 is the centre, 2 leaves it, and 3 or an atom like it attacks. Protons on N, O, S and halogens are free to move, so the names are of the starting forms.", "total_charge": 0, "method": {"search": "A learned potential (OrbMol-v2), with a correction for the solvent that we fitted to DFT, searched at random for the complexes, intermediates and saddles, with protons passing directly or by way of the other molecules. It kept only paths on which the named etchant breaks the named bond, though a water may bind the centre too, and which leave the cluster's other bonds whole. So an attack by another of the molecules, on another bond or on a capping group may be faster. Most of that search ran on a quicker network that we taught to copy the potential, which then refined the lowest. All structures are closed shells, so no path by way of radicals, or of the solid's own electrons and holes, was searched.", "structures_and_vibrations": "B3LYP-D4 in PySCF, in a C-PCM continuum of water with SMD's radii (but at least 2 Å for metals), then converged the lowest candidates, followed each saddle downhill to both its ends by relaxations in short steps, and gave the vibrations, by differences of its forces. Its basis is def2-SVP on H to F, and def2-TZVP on heavier atoms without the main groups' f functions, with diffuse functions on N, chalcogens and halogens. Every structure, vibration and energy here is from DFT or beyond. ", "energies": "Final energies are single points by PySCF, in the def2-TZVPD basis with density fitting, in SMD's continuum of water at 25 °C, with SMD18's radii for Br and I and at least 2 Å for each metal. Elements past Kr have def2's scalar-relativistic core potentials, and there is no other relativity, no spin–orbit coupling and no counterpoise correction. The second continuum is C-PCM, with 1.2 times the van der Waals radii (1.32 Å for H, and at least 2.4 Å for metals) and no surface tensions. The values in a vacuum are on the same structures. There most ions with two or more negative charges don't bind their last electrons, which only the basis holds in. CCSD(T) is a composite estimate of its basis limit in a vacuum, with ωB97M-V's solvation energy added: Hartree–Fock in quadruple zeta, MP2's correlation extrapolated from triple and quadruple zeta (both by PySCF), and Psi4's DLPNO-CCSD(T) less its local MP2 in triple zeta, with its normal cut-offs, but for a tight one on pairs and looser ones on triples. The bases are jun-cc-pV(n+d)Z for H, B to F and Al to Cl, cc-pwCVnZ for the d block, and aug-cc-pwCVnZ less its highest diffuse shell for the heavier p block, with core potentials from Cu on. The d block's outer cores and the heavier p block's d shells are correlated, and other cores are frozen. On 14 small reactions of ours, the local approximation was 0.014 eV (0.6% of their mean size) from canonical CCSD(T) on average, and at most 0.04 eV (3%), and bound every complex a little too weakly.", "charges_and_bond_orders": "Charges, Wiberg's bond orders (both in intrinsic atomic orbitals) and frontier levels are ωB97M-V's in SMD. Atoms are numbered by their lines in that point's own structure, and angles are in degrees.", "free_energies": "A free energy adds to each method's energy the zero-point and thermal terms of a rigid rotor and harmonic oscillator, with Grimme's free-rotor entropy for soft modes, at 1 mol/L. Each state is the lowest arrangement that was found for it, with no symmetry number or entropy of conformers, so values are for one bond. Changes of conformer and of hydrogen bonds, the moves of protons away from an intermediate's centre or within the reactants' and products' complexes, and a metal's uptake of water are all taken to be fast.", "barriers_and_rates": "The barrier is the largest rise in free energy along the path, from the separate reactants, their complex, or any intermediate that is reached before that rise's top. B3LYP-D4, with estimated thermal terms, judges which minima off the path are so reached. But where such a minimum seemed deep enough to raise the barrier, and its way in lay within about 30 kJ/mol of that top, ωB97M-V at 25 °C settles it for all methods. Every method's barrier is along the path that is lowest by ωB97M-V, which needn't be its own lowest. Rates are Eyring's, with no tunnelling or recrossing. The continuum is that of pure water at 25 °C at every temperature, which is a rough stand-in for a hot or concentrated bath, and its own entropy is counted in the energy. Bringing molecules together costs a gas's entropy here, so a barrier from the separate reactants probably grows too fast with temperature, by roughly 15 kJ/mol in 100 K, and these rates give no reliable activation energy."}, "known_errors": "These calculations missed their check against measurements, in every method. On 31 measured rates of molecules in water, ωB97M-V's barriers are 13 kJ/mol (17%) off on average, which is over a hundredfold in rate. It orders 49 of 53 clearly different pairs of molecules' rates rightly, but its differences are about as far off as the measured ones are large. Against 19 etch rates of Si, Ge and their compounds, each taken as one site's barrier, it's 27 kJ/mol (30%) off, and orders only 16 of 21 clear pairs rightly, so it doesn't predict selectivities. Its 22 activation energies are 30 kJ/mol (51%) too low on average. No molecule tested an oxidation, fluoride's attack on Si, or any bond of Si or Ge but Si–O, and nothing tested HfO₂, ZrO₂, a low-k film or any III–V compound but AlN. For Si–O bonds, ωB97M-V's barriers are 13 kJ/mol (19%) too high on average for four methylsiloxanes with H₃O⁺ and OH⁻, but 30 (30%) too low against six etch rates of silica. In our own tests, three new searches in place of the one, with an earlier and less thorough way of following them up, moved 102 barriers by 4 kJ/mol (6%) on average, 13 of them by over 10, and by at most 26. Converging and vibrating the structures again in a triple-zeta basis on every atom moved 21 smaller cases' barriers by 1.2 kJ/mol (1.4%) on average, and by at most 4. The forces leave out the grid's response. Adding it, on a finer grid, moved 34 structures' free energies by 0.3 kJ/mol on average (0.4% of a typical barrier), and by at most 3.", "separate_reactants": {"about": "The zero of every level is the cluster alone at 1 mol/L, and the etchant together with its waters at 1 mol/L, each in the continuum.", "cluster": {"centre": "Si2", "centre's_charge": 1.96, "centre's_neighbours": [{"atoms": "Si2–O6", "group": "O(Si), which leaves", "length_ang": 1.619, "bond_order": 0.73, "charge": -1.02, "hydrogen_bonds_accepted": 0}, {"atoms": "Si2–O1", "group": "OH", "length_ang": 1.633, "bond_order": 0.76, "charge": -0.91, "hydrogen_bonds_accepted": 0, "angle_from_the_leaving_atom": 105}, {"atoms": "Si2–O3", "group": "OH", "length_ang": 1.636, "bond_order": 0.75, "charge": -0.91, "hydrogen_bonds_accepted": 0, "angle_from_the_leaving_atom": 112}, {"atoms": "Si2–O4", "group": "O(Si)", "length_ang": 1.619, "bond_order": 0.72, "charge": -1.02, "hydrogen_bonds_accepted": 0, "angle_from_the_leaving_atom": 111}], "highest_filled_eV": -11.099, "lowest_empty_eV": 0.637, "imaginary_modes_counted_as_real_per_cm": ["16i"]}, "etchant_with_its_waters": {"molecules": "H₃PO₄ + 4 H₂O", "highest_filled_eV": -11.133}}, "mechanism": "associative: the centre takes a new group, and the bond breaks afterwards", "lowest_path_found": [{"point": "the reactants' complex", "molecules": "Si₃H₈O₄ + H₃PO₄ + 4 H₂O", "free_energy_at_25_C_kJ_per_mol": {"ωB97M-V": 18.5, "PBE0-D3(BJ)": 10.6, "r²SCAN-D4": 9.2, "LC-ωPBE-D3(BJ)": 16.1, "ωB97M-V in C-PCM": 17.5}, "energy_without_thermal_terms_by_ωB97M-V_kJ_per_mol": -53.1, "centre": "Si2", "centre's_charge": 1.95, "centre's_neighbours": [{"atoms": "Si2–O6", "group": "O(Si), which leaves", "length_ang": 1.608, "bond_order": 0.74, "charge": -1.01, "hydrogen_bonds_accepted": 0}, {"atoms": "Si2–O1", "group": "OH", "length_ang": 1.63, "bond_order": 0.76, "charge": -0.91, "hydrogen_bonds_accepted": 1, "angle_from_the_leaving_atom": 113}, {"atoms": "Si2–O3", "group": "OH", "length_ang": 1.644, "bond_order": 0.72, "charge": -0.88, "hydrogen_bonds_accepted": 1, "angle_from_the_leaving_atom": 104}, {"atoms": "Si2–O4", "group": "O(Si)", "length_ang": 1.617, "bond_order": 0.74, "charge": -1.01, "hydrogen_bonds_accepted": 0, "angle_from_the_leaving_atom": 111}]}, {"point": "saddle 1", "what": "Between the two ends of its descents, Si2–O12 forms.", "unstable_mode_per_cm": "101i", "that_mode_mostly_changes": ["Si2–O12"], "free_energy_at_25_C_kJ_per_mol": {"ωB97M-V": 54.3, "PBE0-D3(BJ)": 54.7, "r²SCAN-D4": 50.4, "LC-ωPBE-D3(BJ)": 53.6, "ωB97M-V in C-PCM": 55.3}, "energy_without_thermal_terms_by_ωB97M-V_kJ_per_mol": -19.2, "centre": "Si2", "centre's_charge": 1.88, "centre's_neighbours": [{"atoms": "Si2–O6", "group": "O(Si), which leaves", "length_ang": 1.653, "bond_order": 0.67, "charge": -1.0, "hydrogen_bonds_accepted": 1}, {"atoms": "Si2–O1", "group": "OH", "length_ang": 1.644, "bond_order": 0.76, "charge": -0.9, "hydrogen_bonds_accepted": 0, "angle_from_the_leaving_atom": 116}, {"atoms": "Si2–O3", "group": "OH", "length_ang": 1.672, "bond_order": 0.68, "charge": -0.84, "hydrogen_bonds_accepted": 2, "angle_from_the_leaving_atom": 116}, {"atoms": "Si2–O4", "group": "O(Si)", "length_ang": 1.677, "bond_order": 0.64, "charge": -1.03, "hydrogen_bonds_accepted": 0, "angle_from_the_leaving_atom": 100}, {"atoms": "Si2–O12", "group": "O(P)", "length_ang": 2.173, "bond_order": 0.26, "charge": -0.99, "hydrogen_bonds_accepted": 0, "angle_from_the_leaving_atom": 85}]}, {"point": "intermediate 1", "what": "an adduct", "molecules": "Si₃H₁₁PO₈ + 4 H₂O", "free_energy_at_25_C_kJ_per_mol": {"ωB97M-V": 52.4, "PBE0-D3(BJ)": 47.4, "r²SCAN-D4": 44.0, "LC-ωPBE-D3(BJ)": 48.0, "ωB97M-V in C-PCM": 47.9}, "energy_without_thermal_terms_by_ωB97M-V_kJ_per_mol": -22.5, "centre": "Si2", "centre's_charge": 1.87, "centre's_neighbours": [{"atoms": "Si2–O6", "group": "O(Si), which leaves", "length_ang": 1.734, "bond_order": 0.58, "charge": -1.04, "hydrogen_bonds_accepted": 0}, {"atoms": "Si2–O1", "group": "OH", "length_ang": 1.685, "bond_order": 0.68, "charge": -0.87, "hydrogen_bonds_accepted": 1, "angle_from_the_leaving_atom": 92}, {"atoms": "Si2–O3", "group": "OH", "length_ang": 1.682, "bond_order": 0.68, "charge": -0.86, "hydrogen_bonds_accepted": 1, "angle_from_the_leaving_atom": 92}, {"atoms": "Si2–O4", "group": "O(Si)", "length_ang": 1.653, "bond_order": 0.67, "charge": -1.02, "hydrogen_bonds_accepted": 0, "angle_from_the_leaving_atom": 96}, {"atoms": "Si2–O12", "group": "O(P)", "length_ang": 1.868, "bond_order": 0.42, "charge": -0.96, "hydrogen_bonds_accepted": 0, "angle_from_the_leaving_atom": 173}]}, {"point": "saddle 2", "what": "Between the two ends of its descents, H30 moves from O14 to O6.", "unstable_mode_per_cm": "570i", "that_mode_mostly_changes": ["O6–H30", "O14–H30"], "free_energy_at_25_C_kJ_per_mol": {"ωB97M-V": 67.7, "PBE0-D3(BJ)": 65.0, "r²SCAN-D4": 60.5, "LC-ωPBE-D3(BJ)": 62.8, "ωB97M-V in C-PCM": 72.9}, "energy_without_thermal_terms_by_ωB97M-V_kJ_per_mol": -8.1, "note": "By ωB97M-V, with the thermal terms, it lies under a neighbouring minimum, and so is no barrier from that side.", "centre": "Si2", "centre's_charge": 1.86, "centre's_neighbours": [{"atoms": "Si2–O6", "group": "O(Si), which leaves", "length_ang": 1.832, "bond_order": 0.46, "charge": -0.91, "hydrogen_bonds_accepted": 1}, {"atoms": "Si2–O1", "group": "OH", "length_ang": 1.657, "bond_order": 0.73, "charge": -0.89, "hydrogen_bonds_accepted": 1, "angle_from_the_leaving_atom": 90}, {"atoms": "Si2–O3", "group": "OH", "length_ang": 1.687, "bond_order": 0.67, "charge": -0.86, "hydrogen_bonds_accepted": 2, "angle_from_the_leaving_atom": 90}, {"atoms": "Si2–O4", "group": "O(Si)", "length_ang": 1.652, "bond_order": 0.67, "charge": -1.01, "hydrogen_bonds_accepted": 0, "angle_from_the_leaving_atom": 88}, {"atoms": "Si2–O12", "group": "O(P)", "length_ang": 1.802, "bond_order": 0.49, "charge": -0.97, "hydrogen_bonds_accepted": 0, "angle_from_the_leaving_atom": 177}], "other_changing_bonds": [{"atoms": "O6–H30", "length_ang": 1.218, "bond_order": 0.4}, {"atoms": "O14–H30", "length_ang": 1.198, "bond_order": 0.43}]}, {"point": "intermediate 2", "what": "an adduct", "molecules": "Si₃H₁₁PO₈ + 4 H₂O", "free_energy_at_25_C_kJ_per_mol": {"ωB97M-V": 67.8, "PBE0-D3(BJ)": 67.3, "r²SCAN-D4": 65.9, "LC-ωPBE-D3(BJ)": 64.5, "ωB97M-V in C-PCM": 71.8}, "energy_without_thermal_terms_by_ωB97M-V_kJ_per_mol": -9.8, "centre": "Si2", "centre's_charge": 1.88, "centre's_neighbours": [{"atoms": "Si2–O6", "group": "OH(Si), which leaves", "length_ang": 1.966, "bond_order": 0.36, "charge": -0.85, "hydrogen_bonds_accepted": 0}, {"atoms": "Si2–O1", "group": "OH", "length_ang": 1.662, "bond_order": 0.71, "charge": -0.87, "hydrogen_bonds_accepted": 1, "angle_from_the_leaving_atom": 88}, {"atoms": "Si2–O3", "group": "OH", "length_ang": 1.664, "bond_order": 0.71, "charge": -0.87, "hydrogen_bonds_accepted": 1, "angle_from_the_leaving_atom": 88}, {"atoms": "Si2–O4", "group": "O(Si)", "length_ang": 1.644, "bond_order": 0.68, "charge": -1.01, "hydrogen_bonds_accepted": 0, "angle_from_the_leaving_atom": 84}, {"atoms": "Si2–O12", "group": "O(P)", "length_ang": 1.73, "bond_order": 0.55, "charge": -0.97, "hydrogen_bonds_accepted": 0, "angle_from_the_leaving_atom": 178}]}, {"point": "saddle 3", "what": "Between the two ends of its descents, Si2–O6 breaks.", "unstable_mode_per_cm": "91i", "that_mode_mostly_changes": ["Si2–O6"], "free_energy_at_25_C_kJ_per_mol": {"ωB97M-V": 66.9, "PBE0-D3(BJ)": 67.8, "r²SCAN-D4": 66.9, "LC-ωPBE-D3(BJ)": 66.4, "ωB97M-V in C-PCM": 68.6}, "energy_without_thermal_terms_by_ωB97M-V_kJ_per_mol": -7.1, "note": "By ωB97M-V, with the thermal terms, it lies under a neighbouring minimum, and so is no barrier from that side.", "centre": "Si2", "centre's_charge": 1.9, "centre's_neighbours": [{"atoms": "Si2–O6", "group": "OH(Si), which leaves", "length_ang": 2.246, "bond_order": 0.22, "charge": -0.87, "hydrogen_bonds_accepted": 0}, {"atoms": "Si2–O1", "group": "OH", "length_ang": 1.647, "bond_order": 0.73, "charge": -0.86, "hydrogen_bonds_accepted": 1, "angle_from_the_leaving_atom": 83}, {"atoms": "Si2–O3", "group": "OH", "length_ang": 1.648, "bond_order": 0.73, "charge": -0.87, "hydrogen_bonds_accepted": 1, "angle_from_the_leaving_atom": 83}, {"atoms": "Si2–O4", "group": "O(Si)", "length_ang": 1.626, "bond_order": 0.71, "charge": -1.01, "hydrogen_bonds_accepted": 0, "angle_from_the_leaving_atom": 81}, {"atoms": "Si2–O12", "group": "O(P)", "length_ang": 1.689, "bond_order": 0.6, "charge": -0.97, "hydrogen_bonds_accepted": 0, "angle_from_the_leaving_atom": 179}]}, {"point": "the products' complex", "molecules": "Si₂H₇PO₇ + SiH₄O + 4 H₂O", "free_energy_at_25_C_kJ_per_mol": {"ωB97M-V": 30.3, "PBE0-D3(BJ)": 21.7, "r²SCAN-D4": 22.3, "LC-ωPBE-D3(BJ)": 28.3, "ωB97M-V in C-PCM": 32.5}, "energy_without_thermal_terms_by_ωB97M-V_kJ_per_mol": -43.6, "centre": "Si2", "centre's_charge": 1.95, "centre's_neighbours": [{"atoms": "Si2–O6", "group": "OH(Si), which leaves", "length_ang": 3.55, "bond_order": 0, "charge": -0.9, "hydrogen_bonds_accepted": 1}, {"atoms": "Si2–O1", "group": "OH", "length_ang": 1.614, "bond_order": 0.81, "charge": -0.92, "hydrogen_bonds_accepted": 0}, {"atoms": "Si2–O3", "group": "OH", "length_ang": 1.627, "bond_order": 0.77, "charge": -0.91, "hydrogen_bonds_accepted": 1}, {"atoms": "Si2–O4", "group": "O(Si)", "length_ang": 1.613, "bond_order": 0.74, "charge": -1.01, "hydrogen_bonds_accepted": 0}, {"atoms": "Si2–O12", "group": "O(P)", "length_ang": 1.66, "bond_order": 0.64, "charge": -0.98, "hydrogen_bonds_accepted": 0}]}], "barrier": {"at_25_C_kJ_per_mol": {"ωB97M-V": 67.8, "PBE0-D3(BJ)": 67.8, "r²SCAN-D4": 66.9, "LC-ωPBE-D3(BJ)": 66.4, "ωB97M-V in C-PCM": 72.9}, "range_over_the_methods_kJ_per_mol": 6.5, "that_range_as_percent_of_ωB97M-V's_barrier": 10, "by_ωB97M-V_it_runs": "from the separate reactants to intermediate 2", "its_parts_by_ωB97M-V_kJ_per_mol": {"energy_in_a_vacuum": 7.6, "the_continuum": -17.5, "zero_point_energy": 14.9, "thermal_enthalpy": -2.7, "minus_T_times_entropy": 65.4}, "the_same_rise_by_the_structures'_B3LYP-D4_kJ_per_mol": 61.8}, "rates": [{"celsius": 25, "barrier_by_ωB97M-V_kJ_per_mol": 67.8, "log10_of_the_rate_per_second_with_1_mol_per_L_of_etchant": {"ωB97M-V": 0.9, "PBE0-D3(BJ)": 0.9, "r²SCAN-D4": 1.1, "LC-ωPBE-D3(BJ)": 1.2, "ωB97M-V in C-PCM": 0.0}, "log10_of_the_dilute_rate_constant_from_the_separate_reactants_by_ωB97M-V_L_per_mol_s": 0.9}, {"celsius": 80, "barrier_by_ωB97M-V_kJ_per_mol": 80.7, "log10_of_the_rate_per_second_with_1_mol_per_L_of_etchant": {"ωB97M-V": 0.9, "PBE0-D3(BJ)": 1.1, "r²SCAN-D4": 1.2, "LC-ωPBE-D3(BJ)": 1.3, "ωB97M-V in C-PCM": 0.2}}, {"celsius": 160, "barrier_by_ωB97M-V_kJ_per_mol": 99.5, "log10_of_the_rate_per_second_with_1_mol_per_L_of_etchant": {"ωB97M-V": 1.0, "PBE0-D3(BJ)": 1.2, "r²SCAN-D4": 1.3, "LC-ωPBE-D3(BJ)": 1.4, "ωB97M-V in C-PCM": 0.3}}], "net_reaction": {"about": "That bond's reaction with the neutral reagent, between separate molecules in the continuum with no explicit water, each at 1 mol/L but for water, which is pure. Against eight measured equilibria, ωB97M-V's net reactions are 28 kJ/mol (109%) too favourable for the four in which HF replaces a borate's OH, and 6 (47%) off on average for the rest.", "smiles": "O=P(O)(O)O + O[Si](O)(O[SiH3])O[SiH3] >> O=P(O)(O)O[Si](O)(O)O[SiH3] + O[SiH3]", "free_energy_at_25_C_kJ_per_mol": {"ωB97M-V": 14.0, "PBE0-D3(BJ)": 14.1, "r²SCAN-D4": 15.2, "LC-ωPBE-D3(BJ)": 12.8, "CCSD(T)": 15.6, "ωB97M-V in C-PCM": 17.2}, "energy_without_thermal_terms_by_ωB97M-V_kJ_per_mol": 4.5}, "other_saddles_or_held_points": {"about": "These are the structures' own B3LYP-D4 energies, with no thermal terms, above the reactants' complex. None is on the paths above.", "list": [{"between": ["intermediate 1", "an adduct"], "is_a_saddle": true, "energy_kJ_per_mol": 61.6, "changing_bonds_ang": ["O–H 1.13", "O–H 1.30"]}, {"between": ["an adduct", "an adduct"], "is_a_saddle": true, "energy_kJ_per_mol": 62.8, "changing_bonds_ang": ["O–H 1.15", "O–H 1.62", "O–H 1.29"]}, {"between": ["the products' complex", "an adduct"], "is_a_saddle": true, "energy_kJ_per_mol": 70.5, "changing_bonds_ang": ["O–H 1.20", "Si–O 1.96", "O–H 1.05", "O–H 1.48", "O–H 1.22"]}, {"between": ["the products' complex", "an adduct"], "is_a_saddle": true, "energy_kJ_per_mol": 70.8, "changing_bonds_ang": ["O–H 1.06", "Si–O 2.34", "O–H 1.45"]}, {"between": ["the products' complex", "intermediate 1"], "is_a_saddle": true, "energy_kJ_per_mol": 71.0, "changing_bonds_ang": ["Si–O 1.86", "O–H 1.27", "O–H 1.16"]}]}, "starts_in_the_search": 9625, "series": ["Si–OSiH₃, with OH or OSiH₃ on the centre, in which what changes is the number of OSiH₃ groups on the centre", "Si(OSiH₃)–OSiH₃, with OH or F on the centre, in which what changes is the number of F groups on the centre", "Si(OSiH₃)(OH)₂–OSiH₃ with each etchant"], "structures_ang": {"the separate cluster": ["O -2.441 0.734 0.450", "Si -0.810 0.674 0.385", "O -0.113 2.071 0.872", "O -0.294 0.429 -1.129", "Si 0.935 0.482 -2.228", "O -0.396 -0.566 1.340", "Si 0.429 -1.984 1.510", "H -2.897 1.464 0.005", "H -0.295 2.407 1.763", "H 0.892 1.777 -2.947", "H 2.237 0.339 -1.533", "H 0.745 -0.633 -3.183", "H 1.373 -1.848 2.644", "H 1.174 -2.278 0.263", "H -0.540 -3.069 1.789"], "the reactants' complex": ["O -0.528 1.693 -0.574", "Si -1.833 0.737 -0.373", "O -1.887 -0.462 -1.496", "O -3.124 1.704 -0.485", "Si -4.526 2.275 0.169", "O -1.823 -0.036 1.037", "Si -1.535 -0.573 2.559", "O 3.751 -0.694 0.445", "P 2.295 -0.122 0.510", "O 2.385 0.841 1.732", "O 1.322 -1.281 0.922", "O 1.850 0.536 -0.765", "O 4.124 -2.365 -1.482", "O 0.630 2.728 1.755", "O 0.082 -2.405 -1.028", "O 1.950 -1.344 -2.778", "H 0.359 1.257 -0.725", "H -1.883 -0.228 -2.437", "H -4.509 3.753 0.095", "H -4.633 1.839 1.582", "H -5.671 1.746 -0.609", "H -0.408 0.169 3.164", "H -1.235 -2.022 2.519", "H -2.759 -0.348 3.366", "H 3.916 -1.387 -0.292", "H 1.675 1.579 1.776", "H 0.816 -1.739 0.151", "H 3.380 -2.106 -2.080", "H 3.940 -3.281 -1.221", "H 0.095 2.507 0.960", "H 0.020 2.649 2.505", "H 0.688 -2.199 -1.776", "H -0.698 -1.834 -1.202", "H 1.905 -0.530 -2.222", "H 1.868 -1.058 -3.700"], "saddle 1": ["O 1.551 1.927 0.198", "Si 1.215 0.328 0.375", "O 1.195 -0.733 -0.917", "O 2.705 -0.151 0.977", "Si 3.820 0.379 2.053", "O 0.244 -0.073 1.651", "Si 0.031 -1.444 2.558", "O -2.455 -0.710 0.048", "P -2.104 0.757 -0.387", "O -2.744 1.682 0.692", "O -2.926 1.120 -1.664", "O -0.631 0.948 -0.589", "O 0.503 0.027 -3.511", "O -1.212 2.067 2.723", "O -0.981 -2.421 -1.200", "O -2.170 -0.098 -3.776", "H 0.819 2.447 -0.167", "H 2.010 -1.258 -0.970", "H 4.645 -0.777 2.478", "H 3.164 0.975 3.246", "H 4.704 1.402 1.437", "H -1.229 -1.275 3.312", "H -0.048 -2.628 1.672", "H 1.163 -1.608 3.501", "H -1.924 -1.431 -0.444", "H -2.165 1.874 1.514", "H -2.645 0.618 -2.520", "H 1.018 -0.563 -4.081", "H 0.750 -0.223 -2.592", "H -0.755 2.922 2.696", "H -0.536 1.401 2.472", "H -0.151 -1.891 -1.173", "H -1.234 -2.446 -2.136", "H -1.176 -0.116 -3.715", "H -2.450 -1.026 -3.763"], "intermediate 1": ["O -0.222 2.400 0.891", "Si 0.115 0.762 1.097", "O -1.059 -0.340 1.584", "O 1.567 0.221 0.520", "Si 2.662 -0.928 0.140", "O 0.649 1.008 2.728", "Si 2.026 0.843 3.581", "O -1.553 0.392 -2.911", "P -0.267 0.334 -2.035", "O 0.484 -1.003 -2.268", "O 0.711 1.402 -2.588", "O -0.659 0.555 -0.590", "O -3.590 -0.814 -1.994", "O -0.557 -3.135 -1.405", "O 0.531 3.624 -1.387", "O -2.487 -2.060 0.129", "H 0.012 2.909 1.682", "H -1.026 -0.509 2.537", "H 3.298 -0.604 -1.158", "H 3.719 -0.960 1.182", "H 2.029 -2.268 0.074", "H 3.158 1.591 2.969", "H 2.432 -0.583 3.700", "H 1.799 1.377 4.949", "H -2.393 -0.088 -2.537", "H 0.045 -1.880 -1.915", "H 0.661 2.342 -2.148", "H -4.271 -0.188 -1.702", "H -3.274 -1.271 -1.169", "H 0.094 -3.579 -0.838", "H -1.283 -2.839 -0.794", "H 1.398 4.039 -1.253", "H 0.262 3.270 -0.497", "H -1.989 -1.415 0.703", "H -3.022 -2.605 0.725"], "saddle 2": ["O 0.876 0.432 1.376", "Si -0.285 0.142 0.229", "O 0.087 0.362 -1.401", "O -1.812 -0.307 0.675", "Si -2.667 -1.712 0.794", "O -0.838 1.884 0.347", "Si -2.374 2.358 0.825", "O 2.115 -1.412 -1.535", "P 1.215 -2.438 -0.712", "O 0.418 -3.303 -1.762", "O 2.070 -3.307 0.133", "O 0.182 -1.591 0.058", "O -1.135 -1.609 -3.069", "O 0.765 3.621 -0.154", "O 2.720 2.415 1.029", "O 2.365 -1.636 2.365", "H 1.399 -0.346 1.699", "H -0.023 1.259 -1.749", "H -2.733 -2.407 -0.513", "H -4.037 -1.328 1.210", "H -2.083 -2.614 1.813", "H -3.410 1.889 -0.119", "H -2.324 3.840 0.786", "H -2.674 1.923 2.205", "H 1.589 -0.612 -1.780", "H -0.220 -2.745 -2.314", "H 2.376 -2.317 1.655", "H -2.060 -1.718 -2.796", "H -0.829 -0.802 -2.602", "H -0.043 2.766 0.075", "H 1.632 3.257 0.235", "H 2.132 1.635 1.193", "H 0.889 3.697 -1.115", "H 3.290 -1.365 2.469", "H 3.426 2.089 0.450"], "intermediate 2": ["O 0.336 0.046 1.108", "Si -0.557 -0.003 -0.293", "O 0.147 0.391 -1.749", "O -2.191 -0.147 -0.199", "Si -3.277 -1.393 -0.175", "O -0.914 1.914 -0.044", "Si -2.447 2.592 0.162", "O 2.147 -2.294 -0.195", "P 0.702 -2.885 -0.455", "O 0.616 -3.777 -1.635", "O 0.389 -3.678 0.867", "O -0.292 -1.696 -0.531", "O 2.764 -0.344 -1.852", "O 1.162 3.338 -0.038", "O 3.309 1.707 -0.054", "O 0.137 -2.043 2.881", "H 0.396 0.902 1.557", "H 0.077 1.319 -2.017", "H -2.984 -2.319 0.944", "H -3.255 -2.133 -1.458", "H -4.610 -0.780 0.022", "H -3.278 2.364 -1.037", "H -2.187 4.041 0.325", "H -3.089 2.058 1.379", "H 2.465 -1.616 -0.865", "H 0.277 -3.099 1.693", "H 0.178 -1.214 2.346", "H 1.834 -0.067 -2.041", "H 3.187 -0.517 -2.707", "H -0.075 2.538 -0.024", "H 1.235 3.879 0.765", "H 3.393 1.257 0.800", "H 1.958 2.736 -0.030", "H -0.755 -2.060 3.259", "H 3.202 0.981 -0.711"], "saddle 3": ["O 0.269 0.017 1.090", "Si -0.550 -0.161 -0.328", "O 0.130 0.370 -1.732", "O -2.175 -0.203 -0.257", "Si -3.380 -1.334 -0.208", "O -0.952 2.029 -0.036", "Si -2.480 2.672 0.158", "O 2.207 -2.316 -0.209", "P 0.790 -2.971 -0.449", "O 0.718 -3.890 -1.606", "O 0.495 -3.723 0.895", "O -0.244 -1.805 -0.564", "O 2.768 -0.357 -1.865", "O 1.222 3.418 -0.060", "O 3.283 1.641 0.020", "O 0.302 -2.072 2.890", "H 0.248 0.898 1.492", "H 0.022 1.313 -1.927", "H -3.160 -2.264 0.924", "H -3.421 -2.093 -1.479", "H -4.649 -0.597 -0.018", "H -3.302 2.422 -1.045", "H -2.311 4.133 0.348", "H -3.132 2.091 1.352", "H 2.503 -1.635 -0.891", "H 0.411 -3.127 1.716", "H 0.258 -1.242 2.361", "H 1.846 -0.073 -2.068", "H 3.208 -0.515 -2.714", "H -0.131 2.630 -0.018", "H 1.328 4.000 0.709", "H 3.274 1.160 0.861", "H 1.979 2.775 -0.013", "H -0.556 -2.137 3.338", "H 3.183 0.944 -0.667"], "the products' complex": ["O 0.069 2.581 -0.696", "Si -0.652 1.174 -0.372", "O -0.908 0.339 -1.746", "O -2.045 1.421 0.404", "Si -2.821 1.725 1.831", "O -2.119 -1.966 -1.142", "Si -3.200 -2.050 0.116", "O 2.465 -0.362 -0.441", "P 1.582 -0.603 0.841", "O 2.370 0.028 2.022", "O 1.253 -2.027 1.093", "O 0.284 0.271 0.659", "O 2.808 2.540 1.893", "O 0.170 -3.298 -1.040", "O 1.352 -1.295 -2.550", "O 2.749 2.435 -0.845", "H 1.052 2.604 -0.832", "H -1.421 -0.506 -1.632", "H -2.909 3.190 2.032", "H -2.070 1.108 2.949", "H -4.177 1.143 1.743", "H -4.314 -1.142 -0.232", "H -2.571 -1.608 1.387", "H -3.698 -3.437 0.284", "H 2.086 -0.765 -1.315", "H 2.531 1.047 1.991", "H 0.965 -2.130 -2.197", "H 2.837 2.685 0.917", "H 2.043 3.049 2.206", "H 0.588 -2.968 -0.204", "H 0.219 -4.266 -1.019", "H 0.593 -0.678 -2.566", "H -1.306 -2.547 -1.108", "H 2.890 1.468 -0.902", "H 3.305 2.841 -1.528"]}, "run_times": ["search by a learned potential (OrbMol-v2) plus a model of solvation (35 atoms): 1,131 s on 32 vCPUs (AMD EPYC).", "convergence of saddles, with the descents to their ends, by B3LYP-D4 in C-PCM water, in PySCF, 8 runs (35 atoms): 932 to 2,138 s each on 16 vCPUs (AMD EPYC, Intel Xeon).", "relaxation of the lowest candidates by B3LYP-D4 in C-PCM water, in PySCF, 4 runs (35 atoms): 729 to 1,225 s each on 16 vCPUs (AMD EPYC, Intel Xeon).", "vibrations by B3LYP-D4 in C-PCM water, in PySCF, 7 runs (35 atoms): 1,183 to 1,954 s each on 32 vCPUs (AMD EPYC, Intel Xeon).", "def2-TZVPD single points in PySCF, in four functionals in SMD water, and in ωB97M-V also in C-PCM and a vacuum, 12 runs (35 atoms): 982 to 1,661 s each on 8 vCPUs (AMD EPYC, Intel Xeon).", "search by a learned potential (OrbMol-v2) plus a model of solvation, 3 runs (15 to 20 atoms): 133 to 636 s each on 16 vCPUs (AMD EPYC, Intel Xeon).", "relaxation of the lowest candidates by B3LYP-D4 in C-PCM water, in PySCF, 3 runs (6 to 15 atoms): 17 to 315 s each on 4 vCPUs (AMD EPYC, Intel Xeon).", "vibrations by B3LYP-D4 in C-PCM water, in PySCF, 3 runs (15 to 20 atoms): 145 to 343 s each on 16 vCPUs (AMD EPYC).", "relaxation of the lowest candidates by B3LYP-D4 in C-PCM water, in PySCF, 2 runs (17 to 20 atoms): 182 to 330 s each on 8 vCPUs (AMD EPYC).", "search by a learned potential (OrbMol-v2) plus a model of solvation, 2 runs (6 to 8 atoms): 18 to 161 s each on 4 vCPUs (AMD EPYC).", "vibrations by B3LYP-D4 in C-PCM water, in PySCF, 2 runs (6 to 8 atoms): 21 to 79 s each on 4 vCPUs (AMD EPYC).", "def2-TZVPD single points in PySCF, in four functionals in SMD water, and in ωB97M-V also in C-PCM and a vacuum, 5 runs (6 to 20 atoms): 39 to 464 s each on 4 vCPUs (AMD EPYC, Intel Xeon)."]}